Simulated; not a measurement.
{"formula": "AgIrAsO6", "space_group": "P-31c", "property": "magnetic ground state among collinear orders", "method": {"name": "r²SCAN", "program": "The DFT code, and the DFT code for spin–orbit coupling, in r²SCAN's locally collinear form", "known_error": "On oxides and halides that come out as metals without a U in our tests, it told rightly whether a magnet has a net moment or is an antiferromagnet in 25 of 44, and gave moments to 32 of 38 that have no magnetic order. Its competing phases and elements may have used one too. Put on one zero, their energies agreed within 0.13 meV per atom in nine of ten, but about one magnetic run in fifty ended in another state."}, "notes": ["The moments are spins alone, and a site's is that within a sphere whose radius is about 0.4 of its atom's shortest bond. That holds only a third to three quarters of a 4d or 5d ion's spin.", "The values with spin–orbit coupling rest on a further run, with no atom moved and the spins started along c. All the others leave it out.", "Without a U, r²SCAN can turn an insulating oxide or halide with moments into a metal.", "The magnetic orders were compared without spin–orbit coupling, which is strong on Ir, and can change which is lowest.", "r²SCAN can give a metal moments that are too large, or that the real one lacks, and can choose the wrong order."], "caution": "Some of these results are doubtful; see the notes after them.", "values": {"magnetic_order": "antiferromagnetic", "kind_of_order_is_decided_in_this_method": true, "net_moment_μB_per_formula_unit": 0.0, "site_moments_μB": {"Ag": [0.05, -0.05], "Ir": [0.72, -0.72], "O": [0.12, -0.12, 0.07, -0.07]}, "with_spin_orbit": {"sizes_of_spin_moments_μB": {"Ir": 0.57}}, "without_it_on_the_same_k_points": {"sizes_of_spin_moments_μB": {"Ir": 0.72}}, "list_of_orders": [{"order": "the ground state's order (spins opposed in 2/3 of the Ir–Ir pairs at 5.04 Å and 2/3 at 5.58 Å)", "energy_meV_per_magnetic_atom": -13.1}, {"order": "parallel spins (0.5 μB on Ir)", "energy_meV_per_magnetic_atom": 0}, {"order": "spins opposed in none of the Ir–Ir pairs at 5.04 Å and half at 5.58 Å (0.5 μB on Ir)", "energy_meV_per_magnetic_atom": 5.3}, {"order": "spins opposed in 2/3 of the Ir–Ir pairs at 5.04 Å and 1/3 at 5.58 Å", "energy_meV_per_magnetic_atom": 6.6}]}, "structure": {"cell": {"a": 5.037, "c": 9.64}, "sites": [["Ag", "2b", 0, 0, 0], ["Ir", "2c", "1/3", "2/3", 0.25], ["As", "2d", "2/3", "1/3", 0.25], ["O", "12i", 0.0126, 0.3812, 0.6422]], "relaxed_in": "r²SCAN", "starting_structure": "a calculated one from the Alexandria database"}, "ground_state": {"method": "r²SCAN", "program": "The DFT code, and the DFT code for spin–orbit coupling, in r²SCAN's locally collinear form", "energy_above_hull_meV_per_atom": 47}, "notes_on_the_results": {"notes": ["By their coarse meshes of k-points, the list's energies can be several meV off.", "Spins are opposed in 2/3 of the Ir–Ir pairs at 5.04 Å and in 2/3 at 5.63 Å. The spins form alternating (110) layers, 2.5 Å apart.", "This is the lowest state found from 12 collinear starts. The list's distances and energies, per Ir, are from rougher runs with fewer k-points, on the structure relaxed from parallel spins. With the two compared states relaxed and with the full k-points, this state lies 21 meV per Ir below parallel spins. The list leaves out further states, from +13.4 up.", "In its magnetic order, a distortion strains the crystal by up to 1.1% and shifts atoms by up to 0.03 Å, which is averaged out in the structure that is given.", "The run with the coupling was started afresh, and also from larger moments. The starts ended within 0.1 meV per atom of each other, and the first is given. The spins' common axis was held where it started, and another may be lower in energy.", "With spin–orbit coupling, Ir's spin density can point many ways within each atom, and r²SCAN has no unique form for that. The run with it takes the locally collinear form, which follows the spin's direction at each point. The gap and Ir's spin can depend strongly on that choice, and on the code. The projected form, which is the DFT code's default and takes only the spin along one axis, tends to give narrower gaps, and the multicollinear form wider ones. None is known to be the most accurate.", "The integral of the spin density's size, whatever its direction, is 1.59 μB per formula unit with the coupling and 1.90 without it."]}}